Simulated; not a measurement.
{"formula": "C8H5N4NaO4", "space_group": "P-1", "property": "one free layer's structure and bands, and the energy to peel it off the crystal", "method": {"name": "r²SCAN+rVV10, with HSE06 for the gap that is marked so", "program": "dft", "known_error": "In our tests its exfoliation energies lay within the wide scatter of measurements for three crystals and 35% under the one measurement for a fourth, the gaps of 11 monolayers were on average a fifth narrower than tunnelling spectra give on a substrate (which itself narrows them), and the ionisation energies of three dichalcogenides were within 0.15 eV of the usual values on a substrate, so that with the narrow gaps their affinities came out 0.4 to 0.6 eV too large, while wide-gap BN's ionisation energy was 1.5 eV too small. Those tests were all without HSE06."}, "notes": ["The layers touch through hydrogen atoms and may be held by hydrogen bonds, which hold none of the crystals in our tests.", "The layer's values leave out spin–orbit coupling.", "The shortest contact between the crystal's layers is O–H.", "The layer was relaxed with about 14 Å of vacuum between its images, keeping its symmetry, and wasn't tested for distortions or unstable vibrations. Its cell is converged to about 0.3% by its stress, with any steps made between relaxations in fixed cells.", "The space group and the ground state are the bulk crystal's, as are the sizes of the errors in the later notes, though their warnings about the method hold for the layer too.", "The remaining notes are on the crystal's structure and ground state.", "The gap in r²SCAN+rVV10 is typically 20 to 30% too narrow, by our tests."], "caution": "Some of these results are doubtful; see the notes after them.", "structure": {"free_layer": {"layer_group_in_its_standard_setting": "p-1", "cell": {"a": 3.581, "b": 21.463, "gamma": 106.11}, "columns": ["element", "x", "y", "height_Å"], "atoms": [["Na", 0.0, 0.0, 0.0], ["Na", 0.5, 0.5, 0.0], ["C", 0.1837, 0.7088, -3.867], ["C", 0.2055, 0.8086, -2.936], ["C", 0.9875, 0.6973, -2.569], ["C", 0.8194, 0.6346, -2.09], ["C", 0.9977, 0.7563, -1.975], ["C", 0.8483, 0.7711, -0.764], ["C", 0.8849, 0.8348, -0.321], ["C", 0.3643, 0.2782, -0.093], ["C", 0.6357, 0.7218, 0.093], ["C", 0.1151, 0.1652, 0.321], ["C", 0.1517, 0.2289, 0.764], ["C", 0.0023, 0.2437, 1.975], ["C", 0.1806, 0.3654, 2.09], ["C", 0.0125, 0.3027, 2.569], ["C", 0.7945, 0.1914, 2.936], ["C", 0.8163, 0.2912, 3.867], ["O", 0.2439, 0.6718, -4.69], ["O", 0.2668, 0.867, -2.82], ["O", 0.478, 0.9873, -1.569], ["O", 0.9252, 0.4502, -1.202], ["O", 0.0748, 0.5498, 1.202], ["O", 0.522, 0.0127, 1.569], ["O", 0.7332, 0.133, 2.82], ["O", 0.7561, 0.3282, 4.69], ["N", 0.3076, 0.7774, -4.004], ["N", 0.6811, 0.5824, -1.708], ["N", 0.547, 0.3181, -0.794], ["N", 0.103, 0.1147, -0.116], ["N", 0.897, 0.8853, 0.116], ["N", 0.453, 0.6819, 0.794], ["N", 0.3189, 0.4177, 1.708], ["N", 0.6924, 0.2226, 4.004], ["H", 0.4491, 0.8, -4.816], ["H", 0.5539, 0.0165, -2.31], ["H", 0.9274, 0.465, -2.11], ["H", 0.397, 0.944, -1.955], ["H", 0.8125, 0.4033, -1.217], ["H", 0.1875, 0.5967, 1.217], ["H", 0.603, 0.056, 1.955], ["H", 0.0726, 0.535, 2.11], ["H", 0.4461, 0.9835, 2.31], ["H", 0.5509, 0.2, 4.816]], "relaxed_in": "r²SCAN+rVV10"}, "bulk_crystal": {"cell": {"a": 3.554, "b": 10.098, "c": 14.516, "alpha": 71.74, "beta": 96.14, "gamma": 88.71}, "sites": [["Na", "1a", 0, 0, 0], ["Na", "1b", 0, 0, 0.5], ["C", "2i", 0.0672, 0.273, 0.2834], ["C", "2i", -0.0442, 0.4638, 0.7737], ["C", "2i", 0.1323, 0.4042, 0.2196], ["C", "2i", 0.1358, 0.6412, 0.1329], ["C", "2i", 0.1075, 0.4224, 0.7021], ["C", "2i", 0.2844, 0.4224, 0.1283], ["C", "2i", 0.1929, 0.2808, 0.7129], ["C", "2i", 0.2019, 0.5213, 0.6161], ["O", "2i", 0.0825, 0.7672, 0.1076], ["O", "2i", 0.394, 0.3337, 0.0935], ["O", "2i", 0.5123, 0.1198, 0.5456], ["O", "2i", 0.5295, 0.0511, 0.0966], ["N", "2i", 0.0029, 0.1646, 0.3346], ["N", "2i", 0.2861, 0.5655, 0.0806], ["N", "2i", 0.2796, 0.1668, 0.7192], ["N", "2i", 0.2878, 0.6025, 0.5468], ["H", "2i", 0.3849, 0.6086, 0.014], ["H", "2i", 0.4871, 0.1398, 0.1078], ["H", "2i", 0.5005, 0.105, 0.6144], ["H", "2i", 0.5463, 0.2192, 0.5182], ["H", "2i", 0.5793, 0.9834, 0.1618]], "relaxed_in": "r²SCAN+rVV10", "starting_structure": "a calculated one from the Materials Cloud three-dimensional crystals database, as copied in the data set Massive Atomic Diversity"}}, "values": {"exfoliation_energy_meV_per_Å2": null, "exfoliation_energy_without_relaxing_the_layer_meV_per_Å2": 34.2, "layer_band_gap_eV": null, "layer_spacing_in_the_crystal_Å": 6.66, "shortest_contact_between_layers_Å": 1.76}, "ground_state": {"method": "r²SCAN+rVV10", "program": "dft", "energy_above_hull_meV_per_atom": 246, "magnetic_order": "none"}, "notes_on_the_results": {"notes": ["As the free layer relaxes it breaks or forms bonds (Na–O goes from 2.37 to 4.30 Å), so it's no longer the crystal's layer. So the relaxed layer's figures are unreliable, and none is given as a value. Its structure is given as its runs left it.", "The layer changes its shape when it's freed, with atoms moving by up to 3.0 Å.", "Where the edges lie is less sure than the gap, since other valleys may come close.", "In HSE06, by the DFT code, at the same positions and without spin–orbit coupling, the layer's gap is 2.58 eV, direct or nearly so. The crystal's gap in HSE06 is 2.43 eV.", "The remaining notes are on the crystal's structure and ground state.", "The crystal's relaxation moved far from the starting structure."]}, "run_times": {"this_property": ["r²SCAN+rVV10 single point, 21 runs (44 atoms): from 9 s to 23 s (both of those: 56 k-points) on 16 vCPUs, summing to 4.3 min.", "r²SCAN+rVV10 relaxation in a fixed cell, 16 runs (44 atoms): from 25 s (14 k-points, cell with vacuum, 6 steps) to 1.8 min (14 k-points, cell with vacuum, 31 steps) on 16 vCPUs (AMD EPYC), summing to 12 min.", "r²SCAN+rVV10 single point with band energies, 2 runs (44 atoms, 14 k-points, cell with vacuum): 22 s (bands at 16 k-points) and 25 s (bands at 32 k-points) on 16 vCPUs (AMD EPYC).", "HSE06 single point with band energies, 2 runs (44 atoms): 29 s (24 k-points, bands at 5 k-points) and 33 s (5 k-points, bands at 3 k-points, cell with vacuum) on 32 vCPUs (AMD EPYC).", "Together these used 5.2 vCPU-hours."]}}